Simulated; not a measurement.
{"formula": "Sr2Ag4SnGe3", "space_group": "P-4m2", "property": "band gap", "method": {"name": "HSE06, without phonons or spin–orbit coupling", "program": "dft", "known_error": "In our tests HSE06 closed several narrow gaps, of up to 0.3 eV, and an optical one of 0.75 eV. A zero can also be false where the real crystal has a lower symmetry."}, "structure": {"cell": {"a": 4.47, "c": 11.333}, "sites": [["Sr", "2g", 0, 0.5, 0.2363], ["Ag", "1a", 0, 0, 0], ["Ag", "1b", 0.5, 0.5, 0], ["Ag", "2g", 0, 0.5, 0.6463], ["Sn", "1c", 0.5, 0.5, 0.5], ["Ge", "1d", 0, 0, 0.5], ["Ge", "2g", 0, 0.5, 0.8722]], "relaxed_in": "r²SCAN", "starting_structure": "a calculated one from the Alexandria database"}, "values": {"band_gap_eV": 0.0, "band_gap_with_spin_orbit_eV": null}, "ground_state": {"method": "r²SCAN", "program": "dft", "energy_above_hull_meV_per_atom": 72, "band_gap_eV": 0.0, "band_gap_with_spin_orbit_eV": 0.0, "magnetic_order": "none"}, "notes_on_the_results": {"notes": ["HSE06 with spin–orbit coupling wasn't run, since so plain a metal would have no gap with it either."]}, "run_times": {"this_property": ["HSE06 single point with band energies (10 atoms, 72 k-points, bands at 4 k-points): 27 s on 16 vCPUs (AMD EPYC)."]}}